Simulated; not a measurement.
{"formula": "Rh5Zn3", "space_group": "Cmmm", "property": "orbital make-up of the electronic states", "method": {"name": "r²SCAN, with Löwdin's projections of the states", "program": "our DFT code", "known_error": "In our tests on 61 crystals, our DFT code and VASP agreed within 0.05 eV on a centre and 1 point on a share nine times in ten, but another choice of orbitals often changes a share by 10 to 60% of itself, and typically moves a centre by 0.1 eV, or by 0.3 for an early metal's d and 0.7 for a metal's p."}, "notes": ["Our DFT code projects the states on free atoms' orbitals, made orthogonal by Löwdin's method, and our own script averages over energy, so counts and shares are approximate.", "A shell's centre is the mean energy of the middle 80% of its filled states, over all its element's atoms, and its marks are the means around their 10% and 90% points. Its count includes its share of the bonds, so a formally empty shell has one too.", "In our tests against measurement (in arXiv:1505.05245 and arXiv:2007.11150), r²SCAN put the d states of Zn and Cd 1.6 to 3.2 eV too high.", "Energies are from the Fermi level, and states are counted down to −12 eV, or −17 for Zn 3d. A shell may have gaps between its marks, so its centre is a mean and needn't be a level. Weight in a distant band can pull a mark far out, and the centre too.", "Densities of states are of both spins, and are converged to about 5%, except beside narrow peaks and in dips. Those at the Fermi level are averaged over about 0.1 eV, so beside a steep edge they take in its tail.", "The rest of the states lies in shells that aren't named, such as most elements' outer s, or in no orbital, as between the atoms. Most metals' empty p shells aren't projected on, so their neighbours' counts and shares take in part of that weight."], "structure": {"cell": {"a": 6.097, "b": 8.433, "c": 4.215}, "sites": [["Rh", "2a", 0, 0, 0], ["Rh", "4e", 0.25, 0.25, 0], ["Rh", "4h", 0.2623, 0, 0.5], ["Zn", "2b", 0.5, 0, 0], ["Zn", "4j", 0, 0.24, 0.5]], "relaxed_in": "r²SCAN", "starting_structure": "a calculated one from the Alexandria database"}, "values": {"filled_shells": {"Rh 4d": {"electrons_per_atom": 8.5, "centre_eV": -2.35, "lower_mark_eV": -4.9, "upper_mark_eV": -0.5}, "Zn 3d": {"electrons_per_atom": 10.0, "centre_eV": -6.84, "lower_mark_eV": -7.2, "upper_mark_eV": -5.8}}, "states_at_the_fermi_level_per_eV_per_atom": 0.87, "mean_states_per_eV_per_atom_in_ranges_from_the_fermi_level": {"−1.5 to 0 eV": 1.3, "−0.3 to 0 eV": 1.29, "0 to 0.3 eV": 0.71, "0 to 1.5 eV": 0.47}, "shares_at_the_fermi_level_percent": {"Rh 4d": 87, "Zn 3d": 1, "the rest": 12}, "states_at_the_fermi_level_per_eV_per_atom_of_its_element": {"Rh 4d": 1.22, "Zn 3d": 0.019}}, "ground_state": {"method": "r²SCAN", "program": "our DFT code", "energy_above_hull_meV_per_atom": 92, "magnetic_order": "none"}, "notes_on_the_results": {"notes": ["Within 1.5 eV of the Fermi level the density of states, per eV and atom and averaged over about 0.1 eV, is highest (1.67) at −0.75 eV. Within 1.5 eV of the Fermi level it is lowest (0.21) at +1.25 eV."]}, "run_times": {"this_property": ["Our DFT code, r²SCAN single point with density of states (8 atoms, 441 k-points, 2,704-point k-mesh for the density of states): 35 s on 16 vCPUs (Intel Xeon)."]}}